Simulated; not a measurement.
{"formula": "Cr2NiRu", "space_group": "I4/mmm", "property": "magnetocrystalline anisotropy and orbital moments", "method": {"name": "r²SCAN with spin–orbit coupling, in the projected form, by second variation, summed by tetrahedra", "program": "dft", "known_error": "On 20 ferromagnetic metals in our tests, given their measured structures and orders, it had the measured easy direction for 16 and the anisotropy constant within a factor of two for 10, but another order can reverse its sign. r²SCAN has no unique form for spins that can tilt. On 60 random magnets with small cells, in the DFT code but with smearing, older PAW data and coarser k-meshes, the spin–orbit part in its multicollinear form, which we trust less, differed from the projected form's by a median of 21%, and had the other sign for 6. In the projected form, second variation came within 10% of self-consistent runs for 56 of the 58 of those that had both."}, "notes": ["In the calculated order, spins are opposed in all of the Cr–Cr pairs at 2.63 Å and in none at 3.61 Å. The real crystal's pattern can be another.", "The anisotropy is for 0 K, and includes the dipolar energy. We haven't tested the orbital moments against measurements.", "The remaining notes are on the crystal's structure and ground state.", "r²SCAN puts the magnetic metals Cr, Fe and Co too low in energy beside many of their compounds, so one that has been made can seem unstable, most of all where that element is among its competing phases.", "r²SCAN can give a metal moments that are too large, or that the real one lacks, and can choose the wrong order.", "r²SCAN's large moments on Cr made several metals' volumes over 5% too large in our tests."], "structure": {"cell": {"a": 3.716, "c": 7.218}, "sites": [["Cr", "4d", 0, 0.5, 0.25], ["Ni", "2a", 0, 0, 0], ["Ru", "2b", 0, 0, 0.5]], "relaxed_in": "r²SCAN", "starting_structure": "a calculated one from the Alexandria database"}, "values": {"anisotropy_constant_MJ_per_m3": -0.015, "anisotropy_energy_meV_per_magnetic_atom": -0.0023, "easy_plane_at_right_angles_to": "c", "direction_is_clear_of_the_k_point_error": false, "orbital_moments_μB": {"spins along c": {"Cr": -0.01}, "spins along a": {"Cr": -0.009}}}, "ground_state": {"method": "r²SCAN", "program": "dft", "energy_above_hull_meV_per_atom": 83, "magnetic_order": "antiferromagnetic"}, "notes_on_the_results": {"notes": ["Spin–orbit coupling is added to the collinear state by second variation. In r²SCAN the spin moments within atomic spheres are Cr ±2.53 μB.", "The spins come out lying in the plane at right angles to c. Along c they cost 0.0023 meV per magnetic atom more, so K = −0.015 MJ/m³, to within about 0.042 from the k-points and how they are summed. K is too near its error, so which direction is easier isn't settled.", "In meV per magnetic atom, the energy along a less that along c is made of −0.048 from spin–orbit coupling in second variation with smearing, −0.003 from removing the smearing and +0.049 from the dipolar fields between the atoms (without a sample's shape). Half the change in each element's spin–orbit energy is Cr +0.069, Ni −0.040, Ru −0.073. That splits what two elements cause together equally between them, and would add up to the first part if second order were exact.", "Orbital moments are means over a site's atoms, projected on orthogonalised (Löwdin) atomic orbitals, in second variation, and positive where parallel to the atom's spin.", "The dipolar part is summed over the spin density of the run without spin–orbit coupling. It leaves out each atom's field on itself, taking an atom to be all the points that lie nearest to it.", "In its projected form, r²SCAN sees the spin density only along the direction that is being tested, so a tilt of the spins away from that direction has no exchange field.", "The finest k-mesh has 3,456 points. The directions' energies are summed on it by tetrahedra, which have no smearing but converge more slowly with the k-mesh. The density, the spin and orbital moments and the elements' shares have a Gaussian smearing of 0.1 eV. The PAW data and the cutoff, of 528 eV, are the defaults of the DFT code."]}, "run_times": {"this_property": ["r²SCAN single point (8 atoms, 432 k-points, spin-polarised): 38 s on 4 vCPUs (Intel Xeon).", "NumPy and SciPy, dipolar sum over the spin density: 7 s on 4 vCPUs (Intel Xeon).", "r²SCAN single point with force-theorem magnetic anisotropy, continued from the converged state (8 atoms, 432 k-points, 3,456-point k-mesh for the non-self-consistent bands, spin-polarised): 5.5 min on 4 vCPUs (Intel Xeon).", "Together these used 25 vCPU-minutes."]}}